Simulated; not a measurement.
{"film": "amorphous In–Zn oxide (In:Zn = 2:1)", "defect": "two H in an oxygen vacancy", "method": "Plane-wave PAW DFT in VASP 6.6.1, with the potentials In_d, Ga_d_GW, Zn, O and H, at 450 eV, in a periodic amorphous cell of about 72 metal atoms, made self-consistent at the one k-point (¼, ¼, ¼). Each run begins with a rough one in PBEsol, which in a charged cell gives a BRMIX warning, as it starts from neutral atoms. Every run is a single point at a structure that r²SCAN relaxed in our DFT code, in a cell that a learned potential had quenched. A defect's structure is a minimum from a search about one site. It needn't be the lowest there, nor its charge the stable one. The cell has one defect for about 100 O, and a uniform background cancels any charge. Its O are matched to the perfect film's by the least movement, which also names any vacant site, and a distance from the defect is from the nearest of that site and its H. r²SCAN and LAK are meta-GGAs, and HSE06 is a screened hybrid. A shift is a core electron's binding energy, as XPS sees it, less its element's mean in the perfect cell. An initial-state shift has no hole, and is that of the depth of r²SCAN's 1s level, for the metals too. A shift with the hole comes from the cost in total energy of taking an electron from one atom's O 1s, In 3d, Ga 2p or Zn 2p shell and out of the cell, while the valence electrons relax, without spin, and the atoms and the other core electrons are held. That cost less the 1s level's depth is set against its mean over eight O, or two atoms of that metal, drawn at random from the perfect cell, and the difference is added to the initial-state shift. A defect's cell is aligned with the perfect one on the levels of the half of the atoms that lie furthest from the defect. The atoms described are any hydroxyl's O, the nearest metal to any H on metal and, where electrons are trapped, the nearby metal or pair of metals whose spheres gain most s electrons in r²SCAN. Beside an H, those must also match the metals that hold the electrons in our DFT code. If that leaves no O or no metal, the most changed one is added, which is that within 4 Å whose 1s level the defect moves most, up or down. In, Ga and Zn count as bonded to O within 2.65, 2.35 and 2.5 Å, and to H within 2.45, 2.2 and 2.25, and H to O within 1.3.", "film's_making": "The film is modelled by 8 cubic, periodic and stoichiometric cells of 168 atoms, with no surface and no hydrogen of their own. A learned potential cooled each from a melt, at 30 K/ps from 1,900 to 700 K, at no pressure. Most compositions were cooled more slowly, but those like this one then tend to crystallise. r²SCAN relaxed the cells to zero pressure, though a cube keeps a shear stress of about 1 GPa, and aged them: it put a vacancy (neutral, and +2) or a proton at each O, or a hydride beside each metal atom, relaxed, undid that and relaxed again, and kept any form that was over 0.04 eV lower with no O–O or metal–metal bond. A wider search can still find lower ones. A sputtered or ALD film isn't made so, and its structure may differ.", "known_errors": "An initial-state shift can have the wrong sign beside a defect: in our first 450 or so defects, r²SCAN's hole added 0.4 to 1.0 eV at a hydroxyl, and took 0.3 to 1.0 eV from a metal with trapped electrons, 0.2 ± 0.1 from a hydride's metal and 0.1 ± 0.2 from an O beside a vacancy. Beside a charged defect that was alone, with no free carriers, the shifts would be roughly 0.2 eV higher for each positive charge and lower for each negative one, which can be 100% of them, and that isn't added. The few drawn atoms leave the zero of the shifts with a hole unsure by about 0.04 eV, or 8% of a shift of 0.5 eV. In five defects' cells, a cutoff of 600 eV or four k-points moved r²SCAN's shifts by at most 0.01 eV, or 2% of their mean size. Between gases, such shifts were within about 5% of those of PySCF with all electrons, though each metal had only two or three gases. No larger cell was tried, and no second code has repeated a film.", "lab_check": "Against hydroxyls' measured O 1s shifts in eight crystalline hydroxides and oxyhydroxides, r²SCAN's were 14% (0.16 eV) off on average, mostly too small, which passes our bar of 25%. LAK's and HSE06's were 12% off. In amorphous InGaZnO₄, ZnGa₂O₄ and ZnAl₂O₄, seven separations of O 1s from a metal's line, less the same in that metal's own oxide, were 92% (0.23 eV) off in r²SCAN, which misses that bar, though the sources themselves scatter by 0.1 to 0.3 eV. The shifts of metal–metal bonds in GaSe and InSe had the right sign and were 33% too small, but are too few for a test. No shift at a vacancy or a hydride was checked.", "series": "XPS shifts: pairs of H in oxygen vacancies in amorphous In–Zn oxide (In:Zn = 2:1)", "cell": {"name": "cell 8, site 105", "atoms_with_no_defect": "In48 Zn24 O96", "side_Å": 13.08, "film's_density_g/cm³": 6.48}, "charge": "0", "hydrogen_is": "two H on metals", "metals_about_the_vacant_site_in_the_perfect_film": "In4", "atoms_within_4_Å_of_the_defect_or_described_below,_by_their_numbers_in_this_cell,_xyz_in_Å": "the vacant site: 0.29 0.14 -0.06; H 167: 0.00 0.00 0.00; H 168: -2.45 -2.13 4.10; In 40: -4.11 -2.64 3.69; In 2: 0.08 -1.26 -1.39; In 10: -0.99 1.39 1.03; O 75: -0.40 -2.12 5.14; In 31: -1.89 -3.40 5.94; O 160: 0.83 0.75 2.19; In 42: 2.43 -0.20 1.03; O 142: 2.06 -1.64 -0.58; O 153: 0.30 0.46 -2.62; O 137: -3.55 -4.26 5.05; O 143: -4.13 -0.16 4.34; In 20: 1.22 2.08 -1.58; O 124: 2.76 1.04 -0.57; O 122: -2.13 -1.45 -0.74; O 78: -0.11 2.82 -0.22; In 24: -2.62 -0.08 5.94; O 85: -1.76 -0.26 2.14; O 131: -3.80 -1.94 1.66; In 18: -0.19 -0.52 3.64; O 123: -3.25 -1.90 -6.21; O 104: -1.51 -4.22 2.29; In 33: -1.61 -2.31 1.22; O 149: -2.65 1.62 -0.38; O 157: 0.37 -2.11 2.32; In 16: -3.80 0.12 2.31; In 30: 0.22 -3.79 3.62; O 82: -0.16 -3.19 -0.19; O 94: -1.23 0.95 4.82; O 141: -0.88 -5.02 5.01; In 26: -2.86 -5.53 3.38; O 112: -4.50 -4.49 2.50; In 3: -3.24 0.17 -1.75; O 87: -6.09 -2.81 4.22; In 45: 1.76 -3.29 0.78; Zn 57: -1.70 3.01 -1.68; O 117: -0.40 -2.40 -3.04", "atoms": [{"line": "O 1s of atom 160", "is": "the most changed O within 4 Å", "neighbours_(and_how_many_O_each_metal_has)": "In at 2.06 Å (5 O), In at 2.18 Å (6 O), In at 2.19 Å (5 O), In at 2.25 Å (5 O)", "from_the_defect_Å": 2.39, "in_the_perfect_film": "In at 2.02 Å (5 O), In at 2.12 Å (6 O), In at 2.24 Å (6 O), In at 2.25 Å (6 O)", "moved_from_there_Å": 0.25, "initial-state_shift_in_r²SCAN_eV": 0.39, "of_which_the_change_from_the_perfect_film_eV": 0.41, "shift_with_the_hole_eV": {"r²SCAN": 0.31, "LAK": 0.31, "HSE06": 0.36}}, {"line": "In 3d of atom 2", "is": "the nearest metal to an H on metal", "neighbours": "O at 2.07, 2.13, 2.17, 2.29 and 2.31 Å; H at 1.87 Å; nearest metal Zn at 3.22 Å", "from_the_defect_Å": 1.87, "in_the_perfect_film": "O at 2.04, 2.05, 2.16, 2.16, 2.31 and 2.37 Å; nearest metal Zn at 3.18 Å", "moved_from_there_Å": 0.1, "initial-state_shift_in_r²SCAN_eV": -0.28, "of_which_the_change_from_the_perfect_film_eV": 0.38, "shift_with_the_hole_eV": {"r²SCAN": -0.42, "LAK": -0.46, "HSE06": -0.46}}, {"line": "In 3d of atom 40", "is": "the nearest metal to an H on metal", "neighbours": "O at 2.05, 2.18, 2.19, 2.24 and 2.56 Å; H at 1.79 Å; nearest metal Zn at 3.02 Å", "from_the_defect_Å": 1.79, "in_the_perfect_film": "O at 2.12, 2.13, 2.14, 2.17, 2.21 and 2.41 Å; nearest metal Zn at 2.93 Å", "moved_from_there_Å": 0.17, "initial-state_shift_in_r²SCAN_eV": 0.11, "of_which_the_change_from_the_perfect_film_eV": 0.06, "shift_with_the_hole_eV": {"r²SCAN": -0.08, "LAK": -0.08, "HSE06": -0.13}}], "other_atoms_within_4_Å": {"columns": "the atom (and its neighbours), its distance from the defect in Å, its initial-state shift in r²SCAN, and the change in that from the perfect film, in eV", "rows": ["In 10 (5 O and 1 H, was 6 O) 1.99 -0.36 0.40", "O 75 (In3Zn) 2.31 0.27 -0.30", "In 31 (5 O and 1 H, was 5 O) 2.31 0.20 -0.10", "In 42 (5 O, was 6 O) 2.43 0.24 0.29", "O 142 (In4) 2.57 -0.20 0.28", "O 153 (In3) 2.58 -0.47 0.16", "O 137 (In4) 2.58 0.25 -0.40", "O 143 (In4, was In3) 2.60 0.10 -0.33", "In 20 (5 O, was 6 O) 2.63 -0.37 0.07", "O 124 (In3Zn) 2.68 -0.48 0.13", "O 122 (In3Zn) 2.68 -0.18 -0.03", "O 78 (In2Zn2) 2.71 -0.56 0.26", "In 24 (5 O) 2.76 0.28 0.07", "O 85 (In4) 2.78 0.28 0.03", "O 131 (In3Zn) 2.79 0.21 0.06", "In 18 (6 O) 2.81 0.04 0.11", "O 123 (In4) 2.90 0.83 0.00", "O 104 (In3Zn, was In4) 2.92 -0.23 -0.17", "In 33 (6 O) 3.00 0.34 0.12", "O 149 (In2Zn2) 3.13 -0.34 0.03", "O 157 (In4) 3.16 -0.10 -0.02", "In 16 (4 O) 3.17 0.55 -0.10", "In 30 (6 O) 3.18 0.12 -0.11", "O 82 (In3Zn) 3.20 -0.10 -0.07", "O 94 (In3) 3.39 0.16 0.06", "O 141 (In4) 3.41 0.32 -0.09", "In 26 (6 O) 3.50 -0.02 -0.11", "O 112 (In3Zn) 3.51 -0.27 -0.01", "In 3 (5 O) 3.69 -0.12 0.05", "O 87 (In3) 3.70 -0.16 0.15", "In 45 (6 O) 3.81 -0.03 -0.05", "Zn 57 (5 O) 3.85 -0.15 0.03", "O 117 (In3Zn) 3.90 -0.18 -0.12"]}, "initial-state_shifts_in_r²SCAN_of_the_cell's_95_O": {"mean_change_from_the_perfect_film_of_the_21_within_4_Å_eV": 0.0, "greatest_eV": {"here": 0.83, "at_the_same_sites_in_the_perfect_film": 0.82}, "number_over_+0.8_eV": {"here": 1, "at_the_same_sites_in_the_perfect_film": 1}}, "mean_seconds_for_one_hole_on_16_vCPUs,_with_the_last_two_starting_from_r²SCAN's_orbitals": {"the start in PBEsol": 218, "r²SCAN": 468, "LAK": 551, "HSE06": 2226}, "run_times": ["r²SCAN ground state, with core levels and field gradients, in VASP, 2 runs (168 to 169 atoms): 542 to 753 s each on 16 vCPUs (AMD EPYC, Intel Xeon).", "single points with a core hole in r²SCAN, then LAK, then HSE06, in VASP, 3 runs (169 atoms): 3,127 to 4,107 s each on 16 vCPUs (AMD EPYC, Intel Xeon).", "LAK ground state, with core levels and field gradients, in VASP (169 atoms): 895 s on 16 vCPUs (AMD EPYC).", "HSE06 ground state, with core levels and field gradients, in VASP (169 atoms): 2,353 s on 16 vCPUs (Intel Xeon)."]}